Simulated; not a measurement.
{"formula": "Au3Al", "space_group": "C2/m", "property": "orbital make-up of the electronic states", "method": {"name": "r²SCAN, with Löwdin's projections of the states", "program": "our DFT code", "known_error": "In our tests on 61 crystals, our DFT code and VASP agreed within 0.05 eV on a centre and 1 point on a share nine times in ten, but another choice of orbitals often changes a share by 10 to 60% of itself, and typically moves a centre by 0.1 eV, or by 0.3 for an early metal's d and 0.7 for a metal's p."}, "notes": ["Our DFT code projects the states on free atoms' orbitals, made orthogonal by Löwdin's method, and our own script averages over energy, so counts and shares are approximate.", "A shell's centre is the mean energy of the middle 80% of its filled states, over all its element's atoms, and its marks are the means around their 10% and 90% points. Its count includes its share of the bonds, so a formally empty shell has one too.", "Energies are from the Fermi level, and states are counted down to −12 eV, or −17 for Al 3p. A shell may have gaps between its marks, so its centre is a mean and needn't be a level. Weight in a distant band can pull a mark far out, and the centre too.", "Densities of states are of both spins, and are converged to about 5%, except beside narrow peaks and in dips. Those at the Fermi level are averaged over about 0.1 eV, so beside a steep edge they take in its tail.", "These states are calculated without spin–orbit coupling, which would split Au 5d."], "caution": "Some of these results are doubtful; see the notes after them.", "values": {"filled_shells": {"Au 5d": {"electrons_per_atom": 9.7, "centre_eV": -5.03, "lower_mark_eV": -6.9, "upper_mark_eV": -3.1}, "Al 3p": {"electrons_per_atom": 2.5, "centre_eV": -4.65, "lower_mark_eV": -8.2, "upper_mark_eV": -0.7}}, "states_at_the_fermi_level_per_eV_per_atom": 0.25, "mean_states_per_eV_per_atom_in_ranges_from_the_fermi_level": {"−1.5 to 0 eV": 0.28, "−0.3 to 0 eV": 0.28, "0 to 0.3 eV": 0.22, "0 to 1.5 eV": 0.23}, "shares_at_the_fermi_level_percent": {"Al 3p": 32, "Au 5d": 22, "the rest": 46}, "states_at_the_fermi_level_per_eV_per_atom_of_its_element": {"Au 5d": 0.074, "Al 3p": 0.33}}, "structure": {"cell": {"a": 9.835, "b": 3.333, "c": 4.444, "beta": 111.61}, "sites": [["Au", "2a", 0, 0, 0], ["Au", "4i", 0.2181, 0, 0.7222], ["Al", "2d", 0, 0.5, 0.5]], "relaxed_in": "r²SCAN", "starting_structure": "a calculated one from the Alexandria database"}, "ground_state": {"method": "r²SCAN", "program": "our DFT code", "energy_above_hull_meV_per_atom": 38, "magnetic_order": "none"}, "notes_on_the_results": {"notes": ["Within 1.5 eV of the Fermi level the density of states, per eV and atom and averaged over about 0.1 eV, is highest (0.32) at the lower end of that range. Within 1.5 eV of the Fermi level it is lowest (0.21) at +0.30 eV.", "The rest of the states lies in shells that aren't named, such as most elements' outer s, or in no orbital, as between the atoms. At the Fermi level it is so large that the named shells are a poor description. Most metals' empty p shells aren't projected on, so their neighbours' counts and shares take in part of that weight.", "The remaining notes are on the crystal's structure and ground state.", "Another structure of this formula, one built by analogy with a form of Ag₃Al, in space group R3, lies 9 meV per atom below the crystal."]}, "run_times": {"this_property": ["Our DFT code, r²SCAN single point with density of states (4 atoms, 1,089 k-points, 7,056-point k-mesh for the density of states): 15 s on 16 vCPUs (AMD EPYC)."]}}